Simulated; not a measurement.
{"formula": "BaMoO4", "space_group": "I4_1/a", "property": "how the gap and the moments change with volume and pressure", "method": {"name": "a calculation under pressure, starting from the crystal as relaxed in vdW-DF2", "program": "VASP 6.6.1", "run_in": "vdW-DF2", "as_run": ["VASP calculated the response to pressure, in vdW-DF2."], "in_general": "The crystal is held at 2% less and more volume, or 1% if its gap is narrow, with its shape and atoms relaxed, in the ground state's own method and magnetic order. The gap is that method's own, and not a hybrid's. No slope counts where the two sides differ widely, as when another band edge or spin state takes over. Our DFT code or VASP gives each cell's forces, stress, moments and levels. Our DFT code relaxes the atoms, and our own scripts do so for VASP, whose stress they correct for its cutoff. They also choose the cells and take differences."}, "structure": {"origin_choice": 2, "cell": {"a": 5.731, "c": 13.063}, "sites": [["Ba", "4a", 0, 0.25, 0.125], ["Mo", "4b", 0, 0.25, 0.625], ["O", "16f", 0.1183, 0.0162, 0.702]], "relaxed_in": "vdW-DF2", "starting_structure": "a measured one from the Crystallography Open Database"}, "values": {"gap's_slope_with_the_logarithm_of_the_volume_in_eV": -0.36, "gap's_slope_with_pressure_in_meV_per_GPa": 6.3, "least_direct_gap's_slope_with_the_logarithm_of_the_volume_in_eV": -0.36, "growth_of_the_moments_for_1%_more_volume_in_%": null, "bulk_modulus_under_hydrostatic_pressure_in_GPa": 58}, "notes_on_the_results": {"notes": ["VASP calculated the response to pressure, in vdW-DF2.", "Under pressure: with 2% less and more volume (steps of 0.02 in ln V), and the shape and atoms relaxed, the pressure changes by +1.23 and −1.10 GPa, which is a bulk modulus of 58.2 GPa. Each 1% of volume changes a by 0.30% and c by 0.40%.", "The vdW-DF2 gap changes by +7 meV when squeezed and by −8 meV when stretched, so dE/d ln V is −0.36 eV and dE/dP is 6.3 meV per GPa.", "The gap stays direct, so the least direct gap has the same slope."]}, "run_times": {"this_calculation": ["The learned potential PET-OMat, finite-difference Hessian to precondition DFT's relaxation, 7 runs (12 atoms): 9 to 11 s each on 4 vCPUs (AMD EPYC), summing to 68 s.", "VASP, vdW-DF2 relaxation in a fixed cell, 7 runs (12 atoms, 200 k-points): from 3.2 min (2 steps) to 6.5 min (3 steps) on 16 vCPUs, summing to 31 min.", "VASP, vdW-DF2 single point with band energies, 3 runs (12 atoms, 4×4×4 k-mesh): from 92 s to 2.0 min (both of those: bands at 37 k-points) on 16 vCPUs (AMD EPYC), summing to 5.2 min.", "Together these used 9.8 vCPU-hours."]}}